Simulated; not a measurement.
{"formula": "LaCoIrP2", "space_group": "I-4m2", "property": "relaxed structure and formation energy", "method": {"name": "r²SCAN", "program": "dft", "known_error": "On magnetic metals in our tests, it missed measured formation enthalpies by 0.08 eV per atom and volumes by 2% on average. Its competing phases and elements may have used any of our builds. Put on one zero, their energies agreed within 0.13 meV per atom in nine of ten, but about one magnetic run in fifty ended in another state."}, "notes": ["A learned potential took the relaxation's first steps, and DFT finished it. No distortion of lower symmetry was looked for, except any that an order of spins or orbitals brings, so the crystal may be unstable against one.", "The values with spin–orbit coupling rest on a further run, with no atom moved and the spins started along c. All the others leave it out.", "The hull is built from a list of measured and predicted phases of these elements, in the same method. Most of those were relaxed by a learned potential and then loosely by DFT, which in a few left the potential's cell as it was.", "In our tests the cohesive energies of 22 transition metals missed by 0.4 eV per atom on average, and a compound carries its elements' errors in proportion.", "The states at the Fermi level are averaged over about 0.1 eV.", "Our list of phases has no other structure of this formula, so none was compared.", "r²SCAN puts the magnetic metals Cr, Fe and Co too low in energy beside many of their compounds, so one that has been made can seem unstable, most of all where that element is among its competing phases. In our tests, the formation energies of CoSb, Co₂P, Zr₂Co, HfCo₂, FeGe, FeSi and Cr₃Si lay about 0.1 to 0.2 eV per atom above measured ones, but those of Pt's alloys with Cr or Fe (CrPt₃, FePt, FePt₃ and Fe₃Pt) lay about as far below."], "caution": "Some of these results are doubtful; see the notes after them.", "values": {"formation_energy_eV_per_atom": -1.011, "energy_above_hull_meV_per_atom": 70, "cohesive_energy_eV_per_atom": 5.52, "band_gap_eV": 0.0, "states_at_fermi_level_per_eV_per_atom": 0.55, "unenhanced_sommerfeld_coefficient_mJ_per_K2_per_mol_of_atoms": 1.29, "density_g_per_cm3": 8.78, "volume_Å3_per_atom": 17.11, "magnetic_order": "antiferromagnetic", "kind_of_order_is_decided_in_this_method": false, "net_moment_μB_per_formula_unit": 0.0, "formation_energy_with_spin_orbit_eV_per_atom": -1.007, "band_gap_with_spin_orbit_eV": 0.0, "states_at_fermi_level_with_spin_orbit_per_eV_per_atom": 0.55, "dimensions_of_bonding": 3, "is_polar": false, "nearest_neighbours_Å": {"Co–P": 2.29, "Ir–P": 2.29, "La–P": 3.17}, "neighbours": {"La": "8 P at 3.17 Å, 4 Co at 3.50 Å, 4 Ir at 3.50 Å and 4 La at 3.82 Å [LaP₈ cube]", "Co": "4 P at 2.29 Å, 4 Ir at 2.70 Å and 4 La at 3.50 Å [CoP₄ tetrahedron]", "Ir": "4 P at 2.29 Å, 4 Co at 2.70 Å and 4 La at 3.50 Å [IrP₄ tetrahedron]", "P": "2 Co at 2.29 Å, 2 Ir at 2.29 Å and 4 La at 3.17 Å"}, "shortest_distances_of_other_pairs_Å": {"Co–Co": 3.82, "Ir–Ir": 3.82}, "lowest_mixture_of_other_formulas": [{"formula": "LaCo2P2", "space_group": "I4/mmm", "share_of_atoms": 0.5, "formation_energy_eV_per_atom": -1.01, "structure_is_from": "the Materials Project"}, {"formula": "LaIr2P2", "space_group": "C2", "share_of_atoms": 0.5, "formation_energy_eV_per_atom": -1.153, "structure_is_from": "our own calculations"}], "energy_above_that_mixture_meV_per_atom": 70}, "structure": {"cell": {"a": 3.816, "c": 11.749}, "sites": [["La", "2a", 0, 0, 0], ["Co", "2c", 0, 0.5, 0.25], ["Ir", "2d", 0, 0.5, 0.75], ["P", "4e", 0, 0, 0.3584]], "relaxed_in": "r²SCAN", "before_relaxation": {"source": "a calculated one from the Alexandria database", "space_group": "I-4m2", "cell": {"a": 3.832, "c": 11.661}, "sites": [["La", "2a", 0, 0, 0], ["Co", "2c", 0, 0.5, 0.25], ["Ir", "2d", 0, 0.5, 0.75], ["P", "4e", 0, 0, 0.3613]]}}, "notes_on_the_results": {"notes": ["Through its 8 P, La shares faces with 4 La, edges with 4 La, 4 Co and 4 Ir, and corners with 8 Co and 8 Ir. Through its 4 P, Co shares edges with 4 La and 4 Ir, and corners with 8 La and 4 Co (Co–P–Co 113°). Through its 4 P, Ir shares edges with 4 La and 4 Co, and corners with 8 La and 4 Ir (Ir–P–Ir 113°).", "The formation energy is relative to double hcp La, ferromagnetic fcc Co (lower in r²SCAN than its usual form), fcc Ir and black P (measured enthalpies usually start from red P or else from white P, which lies higher).", "The magnetic order is undecided, since the lowest states are too close to rank with confidence. Only some starts reach its moments, and DFT often gives such a metal moments that the real one lacks, so this one's may not be real."]}, "run_times": {"relaxation_and_ground_state": ["The learned potential PET-OMat, first guess at the structure, which DFT may not use (5 atoms): 9 s on 4 vCPUs (AMD EPYC).", "r²SCAN single point, 12 runs: from 8 s (5 atoms, 100 k-points, spin-polarised) to 33 s (10 atoms, 200 k-points, spin-polarised, light settings) on 4 vCPUs (AMD EPYC), summing to 2.8 min.", "r²SCAN single point, 2 runs (10 atoms, spin-polarised): 25 s (288 k-points, light settings) and 44 s (588 k-points) on 16 vCPUs (AMD EPYC).", "r²SCAN relaxation, 2 runs (5 atoms, 512 k-points): 11 s (5 steps) and 17 s (6 steps) on 4 vCPUs (AMD EPYC).", "r²SCAN relaxation, 2 runs (10 atoms, spin-polarised): 29 s (225 k-points, 6 steps) and 70 s (588 k-points, 5 steps) on 16 vCPUs (AMD EPYC).", "r²SCAN single point with band energies (10 atoms, 588 k-points, bands at 314 k-points, spin-polarised): 71 s on 16 vCPUs (AMD EPYC).", "r²SCAN single point with density of states (10 atoms, 128 k-points, 1,024-point k-mesh for the density of states, spin-polarised): 30 s on 16 vCPUs (AMD EPYC).", "r²SCAN+SOC single point with density of states (10 atoms, 128 k-points, 1,024-point k-mesh for the density of states): 61 s on 16 vCPUs (AMD EPYC).", "Together these used 1.7 vCPU-hours."]}}